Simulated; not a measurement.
{"molecule": "SeHPh", "what": "How hydrido(phenyl)selenium ionises, takes up an electron and breaks into ions, in the gas", "formula": "C6H6Se", "ligands": {"Ph": "phenyl"}, "about": "Each species is calculated as one molecule in vacuum, in its lowest form found. Molecules are chosen to fill series, and some have never been made.", "series": ["The ions of MHPh, in the gas", "The ions of SePhX, in the gas", "The ions of SeHX, in the gas", "The ions of SeH₂₋ₙPhₙ, in the gas", "Ions by the loss of H from MHPh, in the gas", "Ions by the loss of X from SePhX, in the gas", "Ions by the loss of H from SeHX, in the gas", "Ions by the loss of Ph from MHPh, in the gas", "Ions by the loss of Ph from SePhX, in the gas", "Ions by the loss of X from SeHX, in the gas"], "method": {"program": "PySCF 2.15.1, with density fitting. Our own code converges most of its orbitals, by direct minimisation, moves the atoms, and does some of its sums in a faster order.", "structures": "Relaxed in ωB97X-D3(BJ) and def2-TZVP (def2-SVP on C and H past 12 atoms), with core potentials beyond Kr, and with diffuse s and p functions for an anion. Differences of its forces gave the harmonic vibrations. Hirshfeld's charges and spins rest on spherical, spin-restricted Hartree–Fock atoms in their ground configurations, with fractional fillings.", "search": "A neutral's shapes, conformers and spins were searched with the learned potential OrbMol-v2, and then with DFT. Each ion was relaxed in its likely spins, first in def2-SVP, from the neutral's structure, from forms that the potential proposed and, with up to 8 atoms, from stretched and bent ones. It's the lowest form that any start reached, even if its bonds changed. Other isomers weren't searched for, and may lie lower.", "energies": "Differences of single points on those structures, with all electrons and scalar relativity (X2C), in x2c-TZVPPall with diffuse s, p and d functions (on H, x2c-TZVPall with a diffuse s). Each electronic state is the lowest found in ωB97X-D3(BJ), and the other methods start from it. Open shells are unrestricted, and so is a singlet where that was found to lower it. The main method is ωB97M-V, whose VV10 term is added after convergence, and B2GP-PLYP is a double hybrid. Each species has the spin that is lowest in ωB97M-V, unless all three other functionals put another lower. PBE0, and r²SCAN more so, tend to spread a hole or an extra electron too widely, which makes such ions too stable. An anion counts only if it holds its electron, in ωB97M-V and at its own structure, since the energy of one that doesn't depends on the basis.", "CCSD(T)": "On BHandHLYP's determinant of the same state, in x2c-QZVPPall with diffuse s to f functions (on H, x2c-TZVPPall with diffuse s and p). The empty orbitals are cut to the natural ones with fillings over about 10⁻⁴, and MP2 adds the rest. The valence is correlated, with the outer core of groups 1 to 12 and the filled d shell of groups 13 and 14. It isn't extrapolated to a complete basis.", "shared_terms": "Every method's value includes the same spin–orbit shift, from two-component X2C with Boettger's screening, in a split-valence basis, with 30% exact and 70% non-collinear Slater exchange, whose spin part is scaled where a transition metal's spin would otherwise change. In tests that scaling itself lowered a state by up to 0.14 eV (2% of an ionisation energy), and which states had it isn't recorded. The shift can also miss much of a degenerate level's lowering, which matters most in small radicals of heavy metals. Adiabatic values and thresholds are for 0 K, with the same unscaled zero-point energies. Vertical ones have none. An affinity is positive where the anion lies below the neutral.", "neutrals_whose_search_was_refined_in_PBE0-D3(BJ)_in_dft": ["SeHPh", "SePh", "SeH", "Ph"]}, "checks_against_measurements": ["On 58 measured vertical ionisation energies of main-group molecules (all closed-shell, and mostly halides, hydrides and organics), ωB97M-V is off by a mean of 0.14 eV (1.3%), which passes the limit of 3% that was set beforehand, as do its trends. It had no case like this one, so this counts as unchecked.", "On 34 measured adiabatic ionisation energies of main-group molecules (mostly small hydrides, halides and alkyls, and none of Ga, In, Sn or Zn), ωB97M-V is off by a mean of 0.16 eV (1.6%), which passes the limit of 3% that was set beforehand, as do its trends. It had no case like this one, so this counts as unchecked.", "On 16 measured thresholds of dissociative ionisation (of halomethanes, three hydrides and three carbonyls), ωB97M-V is off by a mean of 0.25 eV (2.1%), which passes the limit of 3% that was set beforehand, as do its trends. It had no case like this one, so this counts as unchecked.", "Vertical affinities and the other thresholds have no check of their own."], "check_of_the_search": "120 of these molecules, of up to 25 atoms, were drawn at random and calculated again from other starts, with twice the search. Of 63 main-group ones, 59 kept their ionisation energies and adiabatic affinity within 0.05 eV (about 0.5% of an ionisation energy), and in 1 a value changed by over 0.2 eV or only one search found the ion. Of 57 with a transition metal, 54 kept their ionisation energies and adiabatic affinity within 0.05 eV (about 0.5% of an ionisation energy), and in none a value changed by over 0.2 eV or only one search found the ion.", "check_in_a_second_code": "Psi4 1.11 repeated ωB97M-V's single points for 56 small molecules drawn at random, from its own first guess and with no search for the electronic state. Of 99 adiabatic ionisation energies and affinities, 88 agree within 0.02 eV (about 0.2% of an ionisation energy, or 1% of an affinity), and 9 differ by over 0.1 eV. In 8 of those Psi4's total energies are the higher, as they would be if it stopped in a higher state. The median difference is 0.3 meV. ", "ionisation": {"vertical_ionisation_energy": {"eV": {"ωB97M-V": 8.19, "PBE0-D3(BJ)": 8.04, "r²SCAN-D4": 7.98, "B2GP-PLYP-D3(BJ)": 8.16, "CCSD(T)": 8.27}, "agreement": "They agree on its sign, and span 0.29 eV (4% of ωB97M-V's).", "of_which_eV": {"spin–orbit": 0.0}}, "adiabatic_ionisation_energy": {"eV": {"ωB97M-V": 8.1, "PBE0-D3(BJ)": 7.98, "r²SCAN-D4": 7.93, "B2GP-PLYP-D3(BJ)": 8.11, "CCSD(T)": 8.2}, "agreement": "They agree on its sign, and span 0.27 eV (3% of ωB97M-V's).", "of_which_eV": {"zero-point": 0.01, "spin–orbit": 0.0}}, "the_ion's_relaxation_from_the_neutral's_structure_in_ωB97M-V_eV": -0.1, "the_orbital_that_is_emptied_in_ωB97M-V": {"percent_on": {"Se 4p": 57, "C 2p": 42}, "rms_radius_Å": 2.3, "without_that_electron_it_is_a": "doublet"}}, "attachment": {"notes": ["At the neutral's structure, SeHPh⁻ isn't bound in these calculations, so no vertical affinity is given.", "The lowest form found of SeHPh⁻ doesn't hold its electron in ωB97M-V."]}, "breaking": {"a_threshold_is": "The least energy that an electron has to bring, for two parts at rest in their lowest forms. An ion can appear later than that, since no barrier or rate of breaking is calculated, and attachment happens only at the molecule's resonances, which aren't calculated either. A negative threshold means that the step gives out energy. To break a bond into neutrals or an ion pair, an electron usually has to excite the molecule first, which can take several eV more than the energy given. Only the breaks that are listed were calculated, and another, such as one within a ligand or the loss of H2 or HX, may need less.", "breaks": [{"parts": [{"species": "SePh", "name": "phenylselenium", "spins": {"SePh": "doublet", "SePh⁺": "triplet", "SePh⁻": "singlet"}, "in_ωB97M-V_eV": {"adiabatic ionisation energy": 8.25, "adiabatic electron affinity": 2.17}}, {"species": "H", "name": "hydrogen atom", "spins": {"H": "doublet", "H⁺": "singlet", "H⁻": "singlet"}, "in_ωB97M-V_eV": {"adiabatic ionisation energy": 13.45, "adiabatic electron affinity": 0.76}}], "thresholds": [{"bond dissociation energy at 0 K": "SeHPh → SePh + H", "eV": {"ωB97M-V": 3.0, "PBE0-D3(BJ)": 2.95, "r²SCAN-D4": 2.99, "B2GP-PLYP-D3(BJ)": 3.0, "CCSD(T)": 3.07}, "agreement": "They agree on its sign, and span 0.12 eV (4% of ωB97M-V's).", "of_which_eV": {"zero-point": -0.22, "spin–orbit": -0.04}}, {"dissociative ionisation": "e⁻ + SeHPh → SePh⁺ + H + 2 e⁻", "eV": {"ωB97M-V": 11.25, "PBE0-D3(BJ)": 11.1, "r²SCAN-D4": 11.09, "B2GP-PLYP-D3(BJ)": 11.19, "CCSD(T)": 11.38}, "agreement": "They agree on its sign, and span 0.29 eV (3% of ωB97M-V's).", "of_which_eV": {"zero-point": -0.23, "spin–orbit": -0.03}, "dissociation_energy_of_SeHPh⁺_into_these_in_ωB97M-V_eV": 3.15}, {"dissociative ionisation": "e⁻ + SeHPh → SePh + H⁺ + 2 e⁻", "eV": {"ωB97M-V": 16.45, "PBE0-D3(BJ)": 16.59, "r²SCAN-D4": 16.59, "B2GP-PLYP-D3(BJ)": 16.58, "CCSD(T)": 16.67}, "agreement": "They agree on its sign, and span 0.22 eV (1% of ωB97M-V's).", "of_which_eV": {"zero-point": -0.22, "spin–orbit": -0.04}, "dissociation_energy_of_SeHPh⁺_into_these_in_ωB97M-V_eV": 8.35}, {"dissociative attachment": "e⁻ + SeHPh → SePh⁻ + H", "eV": {"ωB97M-V": 0.83, "PBE0-D3(BJ)": 0.78, "r²SCAN-D4": 0.78, "B2GP-PLYP-D3(BJ)": 0.76, "CCSD(T)": 0.81}, "agreement": "They agree on its sign, and span 0.07 eV (8% of ωB97M-V's).", "of_which_eV": {"zero-point": -0.26, "spin–orbit": 0.0}}, {"dissociative attachment": "e⁻ + SeHPh → SePh + H⁻", "eV": {"ωB97M-V": 2.24, "PBE0-D3(BJ)": 2.36, "r²SCAN-D4": 2.31, "B2GP-PLYP-D3(BJ)": 2.49, "CCSD(T)": 2.35}, "agreement": "They agree on its sign, and span 0.25 eV (11% of ωB97M-V's).", "of_which_eV": {"zero-point": -0.22, "spin–orbit": -0.04}}, {"ion pair": "e⁻ + SeHPh → SePh⁺ + H⁻ + e⁻", "eV": {"ωB97M-V": 10.49, "PBE0-D3(BJ)": 10.51, "r²SCAN-D4": 10.41, "B2GP-PLYP-D3(BJ)": 10.68, "CCSD(T)": 10.66}, "agreement": "They agree on its sign, and span 0.27 eV (3% of ωB97M-V's).", "of_which_eV": {"zero-point": -0.23, "spin–orbit": -0.03}}]}, {"parts": [{"species": "SeH", "name": "selenium monohydride", "spins": {"SeH": "doublet", "SeH⁺": "triplet", "SeH⁻": "singlet"}, "in_ωB97M-V_eV": {"adiabatic ionisation energy": 9.77, "adiabatic electron affinity": 2.07}}, {"species": "Ph", "name": "phenyl radical", "spins": {"Ph": "doublet", "Ph⁺": "singlet", "Ph⁻": "singlet"}, "in_ωB97M-V_eV": {"adiabatic ionisation energy": 8.08, "adiabatic electron affinity": 1.12}}], "thresholds": [{"bond dissociation energy at 0 K": "SeHPh → SeH + Ph", "eV": {"ωB97M-V": 3.13, "PBE0-D3(BJ)": 3.15, "r²SCAN-D4": 3.02, "B2GP-PLYP-D3(BJ)": 3.19, "CCSD(T)": 3.18}, "agreement": "They agree on its sign, and span 0.17 eV (5% of ωB97M-V's).", "of_which_eV": {"zero-point": -0.15, "spin–orbit": -0.12}}, {"dissociative ionisation": "e⁻ + SeHPh → SeH⁺ + Ph + 2 e⁻", "eV": {"ωB97M-V": 12.91, "PBE0-D3(BJ)": 12.93, "r²SCAN-D4": 12.83, "B2GP-PLYP-D3(BJ)": 12.91, "CCSD(T)": 12.93}, "agreement": "They agree on its sign, and span 0.10 eV (1% of ωB97M-V's).", "of_which_eV": {"zero-point": -0.15, "spin–orbit": -0.01}, "dissociation_energy_of_SeHPh⁺_into_these_in_ωB97M-V_eV": 4.81}, {"dissociative ionisation": "e⁻ + SeHPh → SeH + Ph⁺ + 2 e⁻", "eV": {"ωB97M-V": 11.21, "PBE0-D3(BJ)": 11.4, "r²SCAN-D4": 11.26, "B2GP-PLYP-D3(BJ)": 11.35, "CCSD(T)": 11.41}, "agreement": "They agree on its sign, and span 0.20 eV (2% of ωB97M-V's).", "of_which_eV": {"zero-point": -0.21, "spin–orbit": -0.12}, "dissociation_energy_of_SeHPh⁺_into_these_in_ωB97M-V_eV": 3.11}, {"dissociative attachment": "e⁻ + SeHPh → SeH⁻ + Ph", "eV": {"ωB97M-V": 1.06, "PBE0-D3(BJ)": 1.06, "r²SCAN-D4": 0.9, "B2GP-PLYP-D3(BJ)": 1.13, "CCSD(T)": 1.05}, "agreement": "They agree on its sign, and span 0.23 eV (22% of ωB97M-V's).", "of_which_eV": {"zero-point": -0.15, "spin–orbit": 0.0}}, {"dissociative attachment": "e⁻ + SeHPh → SeH + Ph⁻", "eV": {"ωB97M-V": 2.01, "PBE0-D3(BJ)": 2.23, "r²SCAN-D4": 2.17, "B2GP-PLYP-D3(BJ)": 2.13, "CCSD(T)": 2.06}, "agreement": "They agree on its sign, and span 0.22 eV (11% of ωB97M-V's).", "of_which_eV": {"zero-point": -0.21, "spin–orbit": -0.12}}, {"ion pair": "e⁻ + SeHPh → SeH⁻ + Ph⁺ + e⁻", "eV": {"ωB97M-V": 9.14, "PBE0-D3(BJ)": 9.31, "r²SCAN-D4": 9.14, "B2GP-PLYP-D3(BJ)": 9.29, "CCSD(T)": 9.29}, "agreement": "They agree on its sign, and span 0.17 eV (2% of ωB97M-V's).", "of_which_eV": {"zero-point": -0.21, "spin–orbit": 0.0}}]}], "notes": ["In ωB97M-V the lowest dissociative ionisation here is e⁻ + SeHPh → SeH + Ph⁺ + 2 e⁻, at 11.21 eV. Another is lower in PBE0-D3(BJ), r²SCAN-D4, B2GP-PLYP-D3(BJ) and CCSD(T).", "In ωB97M-V the lowest dissociative attachment here is e⁻ + SeHPh → SePh⁻ + H, at 0.83 eV. It's the lowest in the other methods too."]}, "structures": [{"species": "SeHPh", "spin": "singlet", "in_ωB97X-D3(BJ)": {"parts": [{"part": "Se", "count": 1, "Hirshfeld_charge_e": -0.01}, {"part": "H", "count": 1, "distances_Å": {"Se–H": 1.464}, "Hirshfeld_charge_e": 0.04}, {"part": "Ph", "count": 1, "distances_Å": {"Se–C": 1.905}, "Hirshfeld_charge_e": -0.03}], "angles_degrees": {"C–Se–H": [95]}, "zero_point_energy_eV": 2.701, "atoms_Å": "Se 0.000 0.000 0.000; H -1.443 -0.141 0.202; C -1.357 0.854 -2.425; C -1.388 1.335 -3.735; C -0.201 1.618 -4.414; C 1.023 1.417 -3.772; C 1.061 0.934 -2.463; C -0.130 0.652 -1.785; H -2.293 0.638 -1.904; H -2.352 1.490 -4.228; H -0.229 1.995 -5.440; H 1.959 1.635 -4.293; H 2.024 0.778 -1.968"}}, {"species": "SeHPh⁺", "spin": "doublet", "⟨S²⟩_in_ωB97M-V": 0.77, "starts_relaxed": {"by the learned potential": 20, "by DFT": 2}, "in_ωB97X-D3(BJ)": {"parts": [{"part": "Se", "count": 1, "Hirshfeld_charge_e": 0.4, "Hirshfeld_spin": 0.51}, {"part": "H", "count": 1, "distances_Å": {"Se–H": 1.471}, "Hirshfeld_charge_e": 0.1, "Hirshfeld_spin": 0.01}, {"part": "Ph", "count": 1, "distances_Å": {"Se–C": 1.827}, "Hirshfeld_charge_e": 0.5, "Hirshfeld_spin": 0.48}], "angles_degrees": {"C–Se–H": [97]}, "zero_point_energy_eV": 2.712, "atoms_Å": "Se 0.000 0.000 0.000; H 0.209 -1.456 -0.053; C -2.502 1.200 0.131; C -3.882 1.221 0.184; C -4.600 0.010 0.174; C -3.936 -1.233 0.110; C -2.559 -1.277 0.055; C -1.825 -0.054 0.065; H -1.931 2.133 0.138; H -4.414 2.174 0.234; H -5.693 0.033 0.219; H -4.514 -2.160 0.102; H -2.035 -2.235 0.005"}}], "run_times": ["ωB97X-D3(BJ) relaxations of a neutral species, with its vibrations, and its single points in four functionals and with spin–orbit coupling, and its ions at that structure, its Hartree–Fock orbitals and its dipole in small fields, in PySCF, 2 runs (12 to 13 atoms): 344 to 1,160 s each on 8 vCPUs (Intel Xeon).", "CCSD(T) in a quadruple-zeta basis, in PySCF, 9 runs (12 to 13 atoms): 273 to 1,485 s each on 16 vCPUs (AMD EPYC, Intel Xeon).", "search over the ions' shapes, conformers and spins, with the learned potential OrbMol-v2, 3 runs (11 to 13 atoms): 28 to 46 s each on 4 vCPUs (AMD EPYC).", "ωB97X-D3(BJ) relaxations of a cation, with its vibrations, and its single points in four functionals and with spin–orbit coupling, in PySCF, 2 runs (12 to 13 atoms): 447 to 1,304 s each on 8 vCPUs (AMD EPYC, Intel Xeon).", "ωB97X-D3(BJ) relaxations of an anion, in PySCF (13 atoms): 778 s on 8 vCPUs (Intel Xeon).", "ωB97X-D3(BJ) relaxations of an anion, with its vibrations, and its single points in four functionals and with spin–orbit coupling, in PySCF (12 atoms): 1,195 s on 8 vCPUs (AMD EPYC).", "ωB97X-D3(BJ) relaxations of a neutral species, with its vibrations, and its single points in four functionals and with spin–orbit coupling, and its ions at that structure, its Hartree–Fock orbitals and its dipole in small fields, in PySCF, 3 runs (1 to 11 atoms): 6 to 1,164 s each on 4 vCPUs (AMD EPYC).", "CCSD(T) in a quadruple-zeta basis, in PySCF, 6 runs (1 to 2 atoms): 4 to 21 s each on 4 vCPUs (AMD EPYC).", "ωB97X-D3(BJ) relaxations of a cation, with its vibrations, and its single points in four functionals and with spin–orbit coupling, in PySCF, 3 runs (1 to 11 atoms): 4 to 620 s each on 4 vCPUs (AMD EPYC).", "ωB97X-D3(BJ) relaxations of an anion, with its vibrations, and its single points in four functionals and with spin–orbit coupling, in PySCF, 3 runs (1 to 11 atoms): 4 to 691 s each on 4 vCPUs (AMD EPYC, Intel Xeon).", "CCSD(T) in a quadruple-zeta basis, in PySCF, 6 runs (11 atoms): 66 to 572 s each on 8 vCPUs (AMD EPYC)."]}